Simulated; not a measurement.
{"formula": "GaTe", "space_group": "C2/m", "property": "the gap and the moments in a hybrid functional", "method": {"name": "a hybrid functional, starting from the crystal as relaxed in r²SCAN+rVV10", "program": "dft", "settings": {"hybrid": "PBE0"}, "run_in": "PBE0", "as_run": ["The DFT code calculated the crystal as relaxed in r²SCAN+rVV10, with no atom moved, in PBE0, which has 25% exact exchange at every range, with the rest of exchange and correlation from PBE."], "in_general": "Bands and any moments are made self-consistent in the hybrid from the ground state's magnetic order, with atoms held and without spin–orbit coupling. The less a crystal screens, the more exact exchange it needs. In our tests against 125 nonmagnetic solids' measured gaps, HSE06 was mostly nearer where PBE0 gave under 5 eV, which averaged 0.5 too wide. PBE0 was nearer above. Beyond 6.5 eV both fell short. The DFT code gives the levels and the moments, and our own scripts find the band edges among them.", "caveats": ["Spin–orbit coupling, which is left out, may narrow this gap. In our tests on 257 tellurides, pooled over methods from PBE and r²SCAN to hybrids and G₀W₀, it took 0.2 eV off the gap in the median, and up to 0.6."]}, "notes": ["The DFT code calculated the crystal as relaxed in r²SCAN+rVV10, with no atom moved, in PBE0, which has 25% exact exchange at every range, with the rest of exchange and correlation from PBE."], "structure": {"cell": {"a": 17.595, "b": 4.084, "c": 10.542, "beta": 105.27}, "sites": [["Ga", "4i", 0.0629, 0, 0.0825], ["Ga", "4i", 0.2604, 0, 0.6987], ["Ga", "4i", 0.3623, 0, 0.5829], ["Te", "4i", 0.0409, 0, 0.3254], ["Te", "4i", 0.3395, 0, 0.3248], ["Te", "4i", 0.345, 0, 0.9481]], "relaxed_in": "r²SCAN+rVV10", "starting_structure": "a measured one from the Crystallography Open Database"}, "values": {"band_gap_by_PBE0_in_eV": 2.3}, "notes_on_the_results": {"notes": ["Band gap (PBE0): 2.30 eV, indirect, from the zone-boundary point k = (1, 0, −0.5) to a point near k = (0.95, 0, −0.29). At their nearest, the two edges' k-points lie 0.12 Å⁻¹ apart. The least direct gap is 2.32 eV, at a point near k = (1, 0, −0.37). Spin–orbit coupling, which is left out, may narrow this gap. In our tests on 257 tellurides, pooled over methods from PBE and r²SCAN to hybrids and G₀W₀, it took 0.2 eV off the gap in the median, and up to 0.6. r²SCAN+rVV10's own gap is 1.31 eV, and its least direct gap is 1.33 eV. Here k is in the reciprocal axes of the conventional cell."]}, "run_times": {"this_calculation": ["PBE0 single point with band energies (12 atoms, 60 k-points, bands at 6 k-points): 2.8 min on 32 vCPUs (Intel Xeon)."]}}